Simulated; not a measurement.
{"formula": "CaAc2CoO6", "space_group": "P2_1/c", "property": "altermagnetism and spin splitting", "method": {"name": "r²SCAN+U (U = 2.3 eV on Co)", "program": "dft", "known_error": "Its classing of a given order agreed with a second analysis for all 137 antiferromagnets in our tests, so it is as sure as the calculated order and structure."}, "notes": ["These values belong to the calculated collinear order, which may well not be the real one, and another order would have others.", "The values leave out spin–orbit coupling.", "The remaining notes are on the crystal's structure and ground state.", "In our tests on oxides, the gap in r²SCAN with a U missed measured ones by 0.5 eV on average, and was about as often too wide as too narrow.", "r²SCAN+U can choose the wrong magnetic order, or give one to a crystal that really has none."], "caution": "Some of these results are doubtful; see the notes after them.", "structure": {"cell": {"a": 5.777, "b": 5.703, "c": 9.876, "beta": 125}, "sites": [["Ca", "2a", 0, 0, 0], ["Co", "2d", 0.5, 0, 0.5], ["Ac", "4e", 0.2569, 0.02, 0.7518], ["O", "4e", 0.204, 0.0086, 0.272], ["O", "4e", 0.2887, 0.7093, 0.0365], ["O", "4e", 0.3321, 0.2459, 0.037]], "relaxed_in": "r²SCAN+U (U = 2.3 eV on Co)", "starting_structure": "a calculated one from the Alexandria database"}, "values": {"is_altermagnet": false, "largest_spin_moment_within_a_sphere_μB": 1.01, "best_other_order_less_best_altermagnet_meV_per_magnetic_atom": -0.4}, "ground_state": {"method": "r²SCAN+U", "program": "dft", "energy_above_hull_meV_per_atom": 18, "magnetic_order": "antiferromagnetic", "kind_of_order_is_decided_in_this_method": false}, "notes_on_the_results": {"notes": ["In the calculated order, spins are parallel out to 5.70 Å, and opposed in all of the Co–Co pairs at 5.76 Å and in all at 5.78 Å. The real crystal's pattern can be another.", "It isn't an altermagnet, since a translation takes one spin's atoms to the other's, which makes the two spins' bands the same at every k-point. Of the orders that were searched, the best altermagnet lies within 0.5 meV per Co of it, which is too close to rank. That compares the best order of each sort on the structure and k-points of the search's rougher runs, and so leaves out what each gains by relaxing.", "The remaining notes are on the crystal's structure and ground state.", "The magnetic order is undecided, since the lowest states are too close to rank with confidence."]}}